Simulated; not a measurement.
{"defect": "Pt in place of Si", "passivant": "H", "place": "3.6 Å into the Si from interface 1, Si(001) under SiO₂", "stack": "SiO₂ on Si(001)", "series": ["H beside an impurity on one Si site of Si (at Si102) in a stack of SiO₂ on Si(001), by the impurity"], "model": "The clean cell has 258 atoms and is 12.2 × 12.2 Å in the plane. It repeats 18 Å of Si and 12 Å of amorphous SiO₂, with no vacuum. In the plane the Si has r²SCAN's lattice constant (a = 5.444 Å). The film is one small, fully bonded network of about 2.3 g/cm³, which stands in for the glass. The channel's atoms with one, two and three bonds to O number 2, 6 and 2 at interface 1, and 4, 5 and 2 at interface 2. The cell is one of 48 networks that were annealed by switching bonds under a model of springs, with six H atoms on chosen sorts of site. The learned potential PET-MAD relaxed the lowest, and r²SCAN chose among eight for a low energy, a clean gap, a small field in the channel and a usual density. The cell was aged until 47 anneals and pushes with PET-MAD proposed nothing that r²SCAN put 0.01 eV lower. r²SCAN then relaxed its atoms and its period. A real interface has many local structures, and this is only one.", "method": "Plane-wave PAW DFT in our DFT code, with waves that fade out about a cutoff of 510 eV and end at 561, the one k-point (¼, ¼, ¼) and 0.01 eV of Gaussian smearing. The meta-GGA r²SCAN and the screened hybrid HSE06 each relaxed all the atoms, at a fixed lattice. The learned potential PET-MAD, which knows no charge, relaxed 46 starts of the bare defect and 74 with the passivant, and proposed their forms. Rough neutral single points, and then the relaxed states' orbitals, suggested which charges could be stable with the Fermi level between about -0.3 and 1.4 eV on HSE06's scale below. No charge past ±4 was tried, nor past ±2 in a cell that differs from the clean one only by an O atom or an added H. r²SCAN relaxed the likeliest forms, and any that were built by rule, with the charge +2, +1, 0, −1, −2, −3 or −4 when bare and +2, +1, 0, −1, −2 or −3 with the passivant. In each charge that the bare defect or the passivated one held, it also relaxed any new form among the lowest two that another learned potential found from those forms and 32 or more distortions. For the bare and the passivated defect that search had two rounds, whose starts and forms are counted together, repeats included. The second had more and other distortions, and handed up to twice as many forms to r²SCAN. HSE06 relaxed the lowest of them, and further starts. Each charge's lowest state was then solved again with a free spin and a search for lower electronic states. A charge counts only if it stays at the defect, and its periodic images are removed by this study's own solution of Komsa and Pasquarello's model for layered dielectrics. The single points are only of the charges that HSE06 holds. So small a cell can't show a shallow level. A layer's band edges are calculated apart, in the same functional on a k-mesh, and lined up by the potential at its inner atoms. They are the bulk material's, and lack a thin layer's confinement, though a monolayer's are those of the lone sheet. A crystal's have r²SCAN's shift from spin–orbit coupling, which nothing else has, and a glass's lie in the tails of its bands. No energy has vibrations or temperature.", "known_errors": "Against 10 measured activation energies of H₂'s reaction with dangling bonds and of the H's loss, with zero-point terms, HSE06 was 0.35 eV off on average (16% of their size). That missed our marks, but beat predicting no change between like cases. The others' mean misses were: HISS 0.36 eV (17%), r²SCAN 0.39 eV (18%). At the Si and Ge of a channel, its barriers counted from H₂ in the gas were on average 0.33 eV too low (21%), and its energies to free an H atom 0.48 eV too high (18%). Some of the measured barriers count from H₂ dissolved in the oxide, which could move that first error by 0.1 eV (6%) either way. Those are all in Si, SiGe, SiC or SiO₂, and no other material's, passivant's or step's energy was checked. r²SCAN's anharmonic X–H stretches were on average 2.6% from 12 measured ones, some of them on free surfaces. That failed our check, as it did no better between like cases than predicting no change. Against 10 measured levels of dangling bonds at Si and SiC under SiO₂, HSE06 was 0.58 eV off on average (28% of the gap). That failed our check, as it did no better between like cases than predicting no change. On Si its +1/0 levels were on average 0.31 eV too low (28%), and its 0/−1 levels 0.13 eV too high (12%). On SiC those of a C adatom over a second-layer C, which may not be the measured centre, were 2.01 eV too high (62%). Against 46 measured levels of main-group defects in bulk crystals, placed in the middle of such stacks' channels, HSE06 gave a value for 43, and was 0.13 eV off on average (7% of the gap). That missed our marks, but beat predicting no change between like cases. Against 24 measured levels of transition metals placed likewise, HSE06 was 0.18 eV off on average (13% of the gap). That passed our check. Against 9 measured levels in insulators, which are less surely assigned, HSE06 gave a value for 7, and was 0.54 eV off on average (8% of the insulator's calculated gap), mostly too low. That missed our marks, but beat predicting no change between like cases. Against 36 measured valence offsets at insulators, HSE06 was 0.73 eV off on average (36% of their size), mostly too low. That missed our marks, but beat predicting no change between like cases. HSE06's isotropic hyperfine couplings were a median of 22% from 9 measured ones. That missed our marks, but beat predicting no change between like cases. This stack's HSE06 barrier for holes from Si into amorphous SiO₂, as a mean over its interfaces, is 0.74 eV (17%) under the median of 4 laboratories' measurements. This stack's HSE06 barrier for electrons from the valence edge of Si into amorphous SiO₂, as a mean over its interfaces, is 0.49 eV (12%) under the median of 2 laboratories' measurements. A 4×4 k-mesh moved r²SCAN's formation energies of seven defects by up to 0.03 eV (about 1%) in a stack on Si that is 12 Å wide, and a Si vacancy's by 0.18 eV (about 5%) in one of 11 Å. The search for forms had one round unless the method says two, and it can miss a lower one, above all in a glass. After one round, a harder search put some charge over 0.1 eV lower in r²SCAN in 18 of 70 random defects, by 0.55 eV on average (19% of those formation energies) and up to 1.3. After two, a third round did so in 8 of 50 others, by 0.47 eV on average (23% of those formation energies) and up to 1.0. A state with fewer than two unpaired electrons had our DFT code's light search for lower electronic states, and its standard one lowered none of 180 such states. In 139 defects, VASP's r²SCAN levels on the same structures differed by 0.02 eV on average (0.8% of the first layer's HSE06 gap). In 73 cases drawn at random, a wider search from another seed found a passivated form over 0.1 eV lower in r²SCAN for 21, by up to 3.44 eV (74% of its binding energy). In 69 cases, VASP's r²SCAN binding energy on the same structures differed by 0.03 eV on average (0.5%).", "notes": ["The lone interstitial: In HSE06's charge +1 it brings the new bonds Si79–H259 and Si81–H259. In HSE06's charge −1 it brings the new bond Si79–H259.", "At a level outside the gap of Si, one of the two charges would in time give its carrier to those bands. It stays at the defect here, since this thin cell's gap is wider or its own atoms hold it.", "The interstitial H that some binding energies count from isn't at the named place in every charge. In HSE06 its charge −1 lies 8.9 Å into the Si."], "conventions": "Edges, levels and orbitals count from each functional's own valence edge of Si, where that layer comes nearest to the bare defect, though a lone interstitial inside that layer counts from the edge at its own place. A built-in field makes that edge vary with depth, which moves any energy that changes the charge. A binding energy is what it takes to remove the passivant, and a reaction energy is negative where passivation gives energy off. An energy at an edge or at mid-gap has the Fermi level there in Si, and each defect in its lowest held charge. Atoms keep their numbers in the clean stack, added ones follow those, and z runs across the layers. Each near atom is at its periodic image nearest the defect, so a bond may cross the cell's edge. An IAO charge is an atom's charge in our DFT code's intrinsic atomic orbitals.", "band_edges_eV": {"HSE06": {"Si": {"valence": 0.0, "conduction": 1.13}, "amorphous SiO₂": {"valence": -3.61, "conduction": 3.86}}, "HISS": {"Si": {"valence": 0.0, "conduction": 1.41}, "amorphous SiO₂": {"valence": -4.11, "conduction": 4.44}}, "TASK": {"Si": {"valence": 0.0, "conduction": 1.0}, "amorphous SiO₂": {"valence": -3.4, "conduction": 5.09}}, "r²SCAN": {"Si": {"valence": 0.0, "conduction": 0.76}, "amorphous SiO₂": {"valence": -3.02, "conduction": 3.34}}, "G₀W₀ from HSE06, in the bulk crystal, on HSE06's scale, with no like correction to the defect's levels": {"known_error": "G₀W₀'s edges aren't shown to be better than the hybrids'. It has no vertex terms or vibrations, its gap of Si is 1.41 eV, or 26% over the 1.12 measured at room temperature, and a start from r²SCAN made seven crystals' gaps 6 to 15% narrower.", "Si": {"valence": -0.55, "conduction": 0.86}}}, "binding_energy_eV": {"against a free H atom": {"with both in charge +1": {"HSE06": 2.53, "HISS": 2.59, "r²SCAN": 2.48}, "with both in charge 0": {"HSE06": 2.25, "HISS": 2.31, "r²SCAN": 2.3}, "with both in charge −1": {"HSE06": 2.53, "HISS": 2.61, "r²SCAN": 2.5}, "with both in charge −2": {"HSE06": 2.4, "HISS": 2.51, "r²SCAN": 2.39}, "at the valence edge": {"HSE06": 2.47, "HISS": 2.59, "r²SCAN": 2.35}, "at mid-gap": {"HSE06": 2.27, "HISS": 2.31, "r²SCAN": 2.3}, "at the conduction edge": {"HSE06": 2.53, "HISS": 2.61, "r²SCAN": 2.5}}, "against interstitial H, as found at one place 7.1 Å into the Si": {"at the valence edge, where HSE06 gives that the charge +1": {"HSE06": 1.07, "r²SCAN": 1.07}, "at mid-gap, where HSE06 gives that the charge +1": {"HSE06": 1.43, "r²SCAN": 1.39}, "at the conduction edge, where HSE06 gives that the charge −1": {"HSE06": 1.59, "r²SCAN": 1.61}}}, "reaction_energy_at_mid-gap_eV": {"exchanging atoms with H₂ molecules": {"HSE06": 0.0, "HISS": -0.05, "r²SCAN": 0.03}}, "effect on the gap of Si": {"bare, it has a deep level in the gap; with the passivant, it has a deep level in the gap": ["HSE06", "HISS", "TASK", "r²SCAN"]}, "lowest_held_charges_as_the_Fermi_level_rises_through_that_gap": {"bare": {"HSE06": ["0", "−1"], "HISS": ["+1", "0", "−1"], "TASK": ["0", "−1"], "r²SCAN": ["0", "−1"]}, "passivated": {"HSE06": ["+1", "0", "−1"], "HISS": ["+1", "0", "−1"], "TASK": ["+1", "0", "−1"], "r²SCAN": ["+1", "0", "−1"]}}, "charge_transition_levels_eV": {"bare": {"+2/+1": {"HSE06": -0.35, "HISS": -0.33, "TASK": -0.48, "r²SCAN": -0.3}, "+1/0": {"HSE06": -0.05, "HISS": 0.06, "TASK": -0.23, "r²SCAN": -0.13}, "0/−1": {"HSE06": 0.83, "HISS": 1.02, "TASK": 0.64, "r²SCAN": 0.6}, "−1/−2": {"HSE06": 1.27, "HISS": 1.56, "TASK": 1.13, "r²SCAN": 1.05}}, "passivated": {"+1/0": {"HSE06": 0.22, "HISS": 0.33, "TASK": 0.03, "r²SCAN": 0.05}, "0/−1": {"HSE06": 0.55, "HISS": 0.72, "TASK": 0.44, "r²SCAN": 0.4}, "−1/−2": {"HSE06": 1.41, "HISS": 1.66, "TASK": 1.31, "r²SCAN": 1.16}}}, "agreement_of_the_functionals": {"spread_of_the_binding_energy_at_mid-gap": "0.04 eV, or 2% of HSE06's binding energy", "all_give_the_reaction_with_the_elements_one_sign": false}, "bare_at_mid-gap_in_HSE06": [{"charge": "0", "net_spin_moment_mu_B": 0, "atoms": [{"atom": "Pt259", "bonds_angstrom": {"Si111": 2.333, "Si91": 2.334, "Si94": 2.344, "Si114": 2.388}, "bond_angles_degrees": [95.9, 98.8, 99.9, 110.0, 116.9, 130.1], "iao_charge": 0.28}], "new_bonds_angstrom": {"Si91–Pt259": 2.33, "Si94–Pt259": 2.34, "Si111–Pt259": 2.33, "Si114–Pt259": 2.39}, "largest_move_of_a_host_atom_angstrom": {"within 5 Å": 0.28, "beyond": 0.4}, "localised_orbitals": [{"eV": 0.98, "spin": "both", "filling": 0.0, "share_on_the_near_atoms": 0.72, "largest_shares": {"Pt259": 0.21, "Si94": 0.14, "Si111": 0.1, "Si85": 0.04}}, {"eV": 1.16, "spin": "both", "filling": 0.0, "share_on_the_near_atoms": 0.67, "largest_shares": {"Pt259": 0.2, "Si91": 0.1, "Si111": 0.08, "Si94": 0.05}}], "included_correction_for_periodic_images_eV": 0.0}], "passivated_in_HSE06": [{"charge": "+1", "net_spin_moment_mu_B": 0, "atoms": [{"atom": "Pt259", "bonds_angstrom": {"H260": 1.742, "Si94": 2.338, "Si114": 2.398, "Si91": 2.399}, "bond_angles_degrees": [86.4, 87.7, 99.8, 100.9, 102.9, 167.9], "iao_charge": 0.31}, {"atom": "H260", "bonds_angstrom": {"Si111": 1.649, "Pt259": 1.742}, "bond_angles_degrees": [93.3], "iao_charge": -0.1}], "new_bonds_angstrom": {"Si91–Pt259": 2.4, "Si94–Pt259": 2.34, "Si111–H260": 1.65, "Si114–Pt259": 2.4, "Pt259–H260": 1.74}, "largest_move_of_a_host_atom_angstrom": {"within 5 Å": 0.38, "beyond": 0.26}, "localised_orbitals": [{"eV": 0.4, "spin": "both", "filling": 0.0, "share_on_the_near_atoms": 0.7, "largest_shares": {"Pt259": 0.21, "Si114": 0.16, "Si91": 0.08, "Si90": 0.04}}, {"eV": 0.55, "spin": "both", "filling": 0.0, "share_on_the_near_atoms": 0.65, "largest_shares": {"Pt259": 0.17, "Si91": 0.11, "Si94": 0.07, "Si111": 0.07}}], "included_correction_for_periodic_images_eV": 0.05}, {"charge": "0", "net_spin_moment_mu_B": 1, "atoms": [{"atom": "Pt259", "bonds_angstrom": {"H260": 1.712, "Si94": 2.337, "Si91": 2.374, "Si114": 2.424}, "bond_angles_degrees": [83.3, 90.9, 98.2, 103.4, 110.3, 165.9], "iao_charge": 0.3}, {"atom": "H260", "bonds_angstrom": {"Si111": 1.702, "Pt259": 1.712}, "bond_angles_degrees": [89.9], "iao_charge": -0.1}], "new_bonds_angstrom": {"Si91–Pt259": 2.37, "Si94–Pt259": 2.34, "Si111–H260": 1.7, "Si114–Pt259": 2.42, "Pt259–H260": 1.71}, "largest_move_of_a_host_atom_angstrom": {"within 5 Å": 0.3, "beyond": 0.22}, "hirshfeld_spins": {"Pt259": 0.25, "Si114": 0.18, "Si91": 0.07, "Si111": 0.05}, "hyperfine_couplings_MHz": [{"atom": "Pt259", "isotope": "Pt-195", "isotropic": -303.8, "principal_values": [-573.7, -475.4, 137.7]}, {"atom": "Si114", "isotope": "Si-29", "isotropic": -154.6, "principal_values": [-205.7, -129.6, -128.6]}, {"atom": "Si91", "isotope": "Si-29", "isotropic": -33.2, "principal_values": [-51.1, -25.3, -23.3]}, {"atom": "Si90", "isotope": "Si-29", "isotropic": -24.1, "principal_values": [-33.8, -19.8, -18.6]}], "localised_orbitals": [{"eV": 0.05, "spin": "up", "filling": 1.0, "share_on_the_near_atoms": 0.6, "largest_shares": {"Pt259": 0.17, "Si114": 0.15, "Si91": 0.06, "Si82": 0.04}}, {"eV": 0.81, "spin": "down", "filling": 0.0, "share_on_the_near_atoms": 0.67, "largest_shares": {"Pt259": 0.21, "Si114": 0.16, "Si91": 0.08, "Si90": 0.04}}, {"eV": 1.02, "spin": "up", "filling": 0.0, "share_on_the_near_atoms": 0.65, "largest_shares": {"Pt259": 0.17, "Si91": 0.11, "Si111": 0.07, "Si94": 0.06}}, {"eV": 1.12, "spin": "down", "filling": 0.0, "share_on_the_near_atoms": 0.64, "largest_shares": {"Pt259": 0.17, "Si91": 0.11, "Si111": 0.07, "Si94": 0.06}}], "included_correction_for_periodic_images_eV": 0.0}, {"charge": "−1", "net_spin_moment_mu_B": 0, "atoms": [{"atom": "Pt259", "bonds_angstrom": {"H260": 1.62, "Si111": 2.321, "Si91": 2.34, "Si94": 2.379, "Si114": 2.404}, "iao_charge": 0.37}, {"atom": "H260", "bonds_angstrom": {"Pt259": 1.62}, "iao_charge": -0.15}], "new_bonds_angstrom": {"Si91–Pt259": 2.34, "Si94–Pt259": 2.38, "Si111–Pt259": 2.32, "Si114–Pt259": 2.4, "Pt259–H260": 1.62}, "largest_move_of_a_host_atom_angstrom": {"within 5 Å": 0.27, "beyond": 0.31}, "included_correction_for_periodic_images_eV": 0.07, "near_atoms_angstrom": {"Pt259": [0.55, -0.29, -0.54], "H260": [-0.52, -0.51, 0.66], "Si111": [-0.28, 1.65, 0.44], "Si91": [-1.15, -0.62, -2.11], "Si114": [1.43, -2.13, 0.72], "Si94": [2.23, 0.32, -2.11], "O189": [-0.66, -1.31, 2.82], "Si130": [-2.12, 1.6, 1.89], "Si122": [1.61, 2.3, 1.73], "Si109": [-2.97, -1.33, -0.8], "Si121": [-0.42, -2.69, 2.0], "Si101": [-0.74, 3.49, -0.91], "Si120": [-3.66, 0.52, 0.45], "O183": [1.87, 1.36, 3.06], "O197": [-1.94, 0.87, 3.34], "Si119": [-2.39, -3.13, 0.65], "Si158": [-1.6, -0.59, 3.89], "Si105": [4.13, 0.99, -0.85], "Si82": [1.77, 2.18, -3.5]}}, {"charge": "−2", "net_spin_moment_mu_B": 1, "atoms": [{"atom": "Pt259", "bonds_angstrom": {"H260": 1.609, "Si91": 2.333, "Si111": 2.339, "Si94": 2.367, "Si114": 2.374}, "iao_charge": 0.38}, {"atom": "H260", "bonds_angstrom": {"Pt259": 1.609}, "iao_charge": -0.17}], "new_bonds_angstrom": {"Si91–Pt259": 2.33, "Si94–Pt259": 2.37, "Si111–Pt259": 2.34, "Si114–Pt259": 2.37, "Pt259–H260": 1.61}, "largest_move_of_a_host_atom_angstrom": {"within 5 Å": 0.2, "beyond": 0.39}, "hirshfeld_spins": {"Pt259": 0.24, "Si111": 0.14, "Si91": 0.1, "Si81": 0.04}, "hyperfine_couplings_MHz": [{"atom": "Pt259", "isotope": "Pt-195", "isotropic": -184.3, "principal_values": [-457.2, -315.0, 219.3]}, {"atom": "Si111", "isotope": "Si-29", "isotropic": -146.5, "principal_values": [-183.5, -128.5, -127.5]}, {"atom": "Si91", "isotope": "Si-29", "isotropic": -90.2, "principal_values": [-114.7, -78.9, -77.1]}, {"atom": "Si122", "isotope": "Si-29", "isotropic": -55.5, "principal_values": [-62.9, -52.7, -50.9]}], "localised_orbitals": [{"eV": 0.78, "spin": "up", "filling": 1.0, "share_on_the_near_atoms": 0.6, "largest_shares": {"Pt259": 0.18, "Si114": 0.15, "Si91": 0.07, "Si111": 0.06}}, {"eV": 0.87, "spin": "down", "filling": 1.0, "share_on_the_near_atoms": 0.62, "largest_shares": {"Pt259": 0.18, "Si114": 0.16, "Si91": 0.08, "Si111": 0.05}}, {"eV": 1.28, "spin": "up", "filling": 1.0, "share_on_the_near_atoms": 0.69, "largest_shares": {"Pt259": 0.2, "Si111": 0.13, "Si91": 0.1, "Si81": 0.04}}], "included_correction_for_periodic_images_eV": 0.27}], "hydrogen's_vibrations_in_r²SCAN": {"charge": "−1", "stretches_with_only_that_bond's_atoms_moving_per_cm": [{"bond": "Pt259–H260", "length_angstrom": 1.651, "with_H": {"harmonic": 1895, "anharmonic_fundamental": 1834}, "with_D": {"harmonic": 1344, "anharmonic_fundamental": 1313}}], "harmonic_modes_of_its_H_with_all_other_atoms_held_per_cm": [412, 599, 1915], "their_zero_point_energy_eV": {"H": 0.181, "D": 0.128}}, "higher_forms_with_the_passivant": {"charge +1": {"r²SCAN": [{"eV_higher": 0.08, "net_spin_moment_mu_B": 0, "new_bonds_angstrom": {"Si91–Pt259": 2.34, "Si94–Pt259": 2.39, "Si111–Pt259": 2.38, "Si114–H260": 1.67, "Pt259–H260": 1.72}}, {"eV_higher": 0.82, "net_spin_moment_mu_B": 0, "new_bonds_angstrom": {"Si81–Pt259": 2.74, "Si85–Pt259": 2.76, "Si91–Pt259": 2.35, "Si94–Pt259": 2.35, "Si104–Pt259": 2.85, "Si111–H260": 1.48, "Si114–Pt259": 2.36}}, {"eV_higher": 0.96, "net_spin_moment_mu_B": 0, "new_bonds_angstrom": {"Si91–Pt259": 2.34, "Si94–Pt259": 2.36, "Si111–Pt259": 2.33, "Si114–Pt259": 2.4, "O189–H260": 0.98}}]}, "charge 0": {"r²SCAN": [{"eV_higher": 0.06, "net_spin_moment_mu_B": 1, "new_bonds_angstrom": {"Si91–Pt259": 2.35, "Si94–Pt259": 2.37, "Si111–Pt259": 2.4, "Si114–H260": 1.81, "Pt259–H260": 1.67}}, {"eV_higher": 1.08, "net_spin_moment_mu_B": 1, "new_bonds_angstrom": {"Si91–Pt259": 2.33, "Si94–Pt259": 2.35, "Si111–Pt259": 2.35, "Si114–Pt259": 2.38, "O189–H260": 1.0}}]}, "charge −1": {"HSE06": [{"eV_higher": 0.06, "net_spin_moment_mu_B": 0, "new_bonds_angstrom": {"Si91–Pt259": 2.37, "Si94–Pt259": 2.34, "Si111–Pt259": 2.37, "Si114–Pt259": 2.37, "Pt259–H260": 1.63}}], "r²SCAN": [{"eV_higher": 0.29, "net_spin_moment_mu_B": 2, "new_bonds_angstrom": {"Si91–Pt259": 2.37, "Si94–Pt259": 2.35, "Si114–Pt259": 2.39, "Pt259–H260": 1.66}}]}, "charge −2": {"r²SCAN": [{"eV_higher": 0.49, "net_spin_moment_mu_B": 1, "new_bonds_angstrom": {"Si91–Pt259": 2.35, "Si94–Pt259": 2.38, "Si111–Pt259": 2.35, "Si114–Pt259": 2.37, "Si119–O189": 1.64, "Si121–Si158": 2.35, "Pt259–H260": 1.62}, "broken_bonds_angstrom": {"Si119–Si121": 3.19, "Si158–O189": 3.14}}]}}, "charges_tried_and_not_held_with_the_passivant": {"r²SCAN": {"+2": "a hole lay in the stack's own filled states, wholly or in part"}}, "run_times": ["r²SCAN relaxation in our DFT code, 24 runs (258 to 259 atoms): 63 to 439 s each on 16 vCPUs (AMD EPYC, Intel Xeon).", "search of the defect's forms with the learned potential PET-MAD, 6 runs (258 to 259 atoms): 269 to 471 s each on 16 vCPUs (AMD EPYC, Intel Xeon).", "r²SCAN single point with a search for lower states in our DFT code, 4 runs (258 to 259 atoms): 106 to 151 s each on 16 vCPUs (AMD EPYC).", "r²SCAN rough single points on the proposed forms in our DFT code, 10 runs (258 to 259 atoms): 17 to 196 s each on 16 vCPUs (AMD EPYC, Intel Xeon).", "r²SCAN relaxation in our DFT code, 98 runs (258 to 259 atoms): 11 to 28 s each on one H100.", "relaxations with a learned potential, and not DFT, 26 runs (258 to 259 atoms): 3 to 14 s each on one shared H100.", "r²SCAN single point with a search for lower states in our DFT code, 18 runs (258 to 259 atoms): 13 to 35 s each on one H100.", "HSE06 relaxation in our DFT code, 16 runs (258 to 259 atoms): 16 to 34 s each on one H100.", "HSE06 single point with a search for lower states in our DFT code, 4 runs (258 to 259 atoms): 34 to 40 s each on one H200.", "HSE06 single point with a search for lower states in our DFT code, 9 runs (258 to 259 atoms): 36 to 41 s each on one H100.", "HISS single point with a search for lower states in our DFT code, 9 runs (258 to 259 atoms): 54 to 59 s each on one H100.", "HISS single point with a search for lower states in our DFT code (258 atoms): 60 s on one H200.", "TASK single point with a search for lower states in our DFT code, 9 runs (258 to 259 atoms): 14 to 27 s each on one H100.", "TASK single point with a search for lower states in our DFT code (258 atoms): 103 s on 16 vCPUs (AMD EPYC).", "r²SCAN displacements of hydrogen in our DFT code (259 atoms): 678 s on 16 vCPUs (AMD EPYC 9755).", "r²SCAN relaxation in our DFT code, 2 runs (259 atoms): 13 to 16 s each on one H200.", "HSE06 relaxation in our DFT code, 4 runs (259 atoms): 19 to 38 s each on one H200."]}